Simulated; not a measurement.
{"formula": "Zr2TiGa2", "space_group": "P4/mbm", "property": "magnetic ground state among collinear orders", "method": {"name": "r²SCAN", "program": "dft", "known_error": "On metals with no moment on V to Ni or in an f shell in our tests, it told rightly whether a magnet has a net moment or is an antiferromagnet in 4 of 7, gave moments to 7 of 18 that have no magnetic order, and made weak magnets' moments several times too large. Its competing phases and elements may have used any of our builds. Put on one zero, their energies agreed within 0.13 meV per atom in nine of ten, but about one magnetic run in fifty ended in another state."}, "notes": ["The moments are spins alone, and a site's is that within a sphere whose radius is about 0.4 of its atom's shortest bond.", "r²SCAN can give a metal moments that are too large, or that the real one lacks, and can choose the wrong order."], "caution": "Some of these results are doubtful; see the notes after them.", "structure": {"cell": {"a": 7.088, "c": 3.784}, "sites": [["Zr", "4g", 0.1769, 0.6769, 0], ["Ti", "2b", 0, 0, 0.5], ["Ga", "4h", 0.3755, 0.8755, 0.5]], "relaxed_in": "r²SCAN", "starting_structure": "a calculated one from the Alexandria database"}, "values": {"magnetic_order": "antiferromagnetic", "kind_of_order_is_decided_in_this_method": true, "net_moment_μB_per_formula_unit": 0.0, "site_moments_μB": {"Ti": [1.27, -1.27]}, "list_of_orders": [{"order": "the ground state's order (spins opposed in all of the Ti–Ti pairs at 3.80 Å, none at 5.00 Å and none at 7.07 Å)", "energy_meV_per_magnetic_atom": -23}, {"order": "parallel spins", "energy_meV_per_magnetic_atom": 0}, {"order": "spins opposed in all of the Ti–Ti pairs at 3.80 Å, half at 5.00 Å and half at 7.07 Å", "energy_meV_per_magnetic_atom": 32}, {"order": "spins opposed in all of the Ti–Ti pairs at 3.80 Å, half at 5.00 Å and all at 7.07 Å", "energy_meV_per_magnetic_atom": 37}]}, "ground_state": {"method": "r²SCAN", "program": "dft", "energy_above_hull_meV_per_atom": 4}, "notes_on_the_results": {"notes": ["By their coarse meshes of k-points, the list's energies can be several meV off.", "Spins are opposed in all of the Ti–Ti pairs at 3.78 Å and in none at 5.01 Å. The spins form alternating (001) layers, 3.8 Å apart.", "This is the lowest state found from nine collinear starts. The list's distances and energies, per Ti, are from rougher runs with fewer k-points, on the structure relaxed from parallel spins. With the two compared states relaxed and with the full k-points, this state lies 24 meV per Ti below parallel spins. The list leaves out further states, from +42 up."]}}